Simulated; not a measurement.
{"formula": "Ag3Au12Sn", "space_group": "P4/mmm", "property": "Bader charges", "method": {"name": "r²SCAN, with Bader's analysis of the density", "program": "our DFT code", "known_error": "In our tests on over 100 crystals, our DFT code's and VASP's mean charges of an element differed by 0.01 e in the median, and by about 0.3 e at most, in perchlorates, where our DFT code's match a calculation with all the electrons."}, "notes": ["Sites are numbered by element in the order of the structure's list, and are given only where an element's atoms differ by 0.05 e or more.", "A Bader charge is not an oxidation state: in a salt it's usually smaller, and in an alloy it also counts how the atoms share the space.", "Our own script averages the atoms' charges, and gives any maximum of the density on a bond between two like atoms of a non-metal or metalloid to those atoms.", "Electrons between the atoms, as in an electride, count as an atom's unless the density has a maximum there.", "The values leave out spin–orbit coupling."], "values": {"mean_charges_e": {"Ag": 0.3, "Au": -0.14, "Sn": 0.83}, "charges_of_unlike_sites_e": {"Au1": -0.1, "Au2": -0.31, "Au3": -0.1, "Au4": -0.1, "Au5": -0.18}, "mean_basin_volumes_Å3": {"Ag": 15.2, "Au": 18.5, "Sn": 17.1}}, "structure": {"cell": {"a": 4.151, "c": 16.537}, "sites": [["Ag", "1a", 0, 0, 0], ["Ag", "2g", 0, 0, 0.2448], ["Au", "1c", 0.5, 0.5, 0], ["Au", "1d", 0.5, 0.5, 0.5], ["Au", "2h", 0.5, 0.5, 0.245], ["Au", "4i", 0, 0.5, 0.1223], ["Au", "4i", 0, 0.5, 0.3687], ["Sn", "1b", 0, 0, 0.5]], "relaxed_in": "r²SCAN", "starting_structure": "a calculated one from the Alexandria database"}, "ground_state": {"method": "r²SCAN", "program": "our DFT code", "energy_above_hull_meV_per_atom": 28, "magnetic_order": "none"}, "run_times": {"this_property": ["Our DFT code, r²SCAN single point with Bader charges (16 atoms, 768 k-points): 10 s on 16 vCPUs (AMD EPYC)."]}}